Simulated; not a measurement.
{"step": "Ru(cymene)* + O* → Ru* + cyclo[C(CH(CH3)2)CHCHC(CH3)(O)CHCH]*", "abbreviations": {"cymene": "p-cymene, C10H14"}, "face": "Ru(10-11)", "about": "Part of a network of reactions for the thermal atomic layer deposition of Ru on itself. The slab was cut from the crystal at rev-vdW-DF2's lattice (a = 2.711, c = 4.276 Å), and is 6.5 Å thick, with its lowest 50% of atoms held. In rev-vdW-DF2 its surface energy is 10% above that of the lowest face that was tried, (0001). In rev-vdW-DF2's tests of this slab with Cl, CO and an adatom, a finer k-mesh than the energies' moved an energy of adsorption by up to 0.02 eV (1.0%), a wider cell (where the site was the same) by 0.008 eV (0.4%), and more held layers by 0.09 eV (4.8%), where the percentages are of those energies' mean size.", "method": "Plane-wave PAW DFT in our DFT code. rev-vdW-DF2 made the structures and vibrations, from starts that learned potentials proposed, and r²SCAN+rVV10, optB88-vdW and RPBE are single points on those structures. optB88-vdW is close kin to rev-vdW-DF2, so their agreement shows little, and RPBE has no dispersion, so it binds large fragments too weakly. A star marks what is adsorbed. Each fragment is alone in its cell on a clean face, where a film that grows is crowded and rough. Energies are electronic, with no zero-point energy unless they say so. The slab is Ru96, with its lowest 48 atoms held, in a cell of 1.59 nm² by 25 Å, with a dipole correction. Its k-mesh is 2×2 shifted for structures and 2×2 shifted for energies, which are extrapolated from a Gaussian smearing of 0.2 eV. Each energy had a search for lower electronic states. rev-vdW-DF2's also tested for a magnet, and the other methods have spin only where it found one. Wavenumbers are with the slab held still, so by the reduced mass the stretch of a bond to one of its atoms is too low, by up to about half where that atom is much the lighter. Reactants and products are each at their lowest found, and apart, from runs that aren't among those timed here. Atoms count as bonded within 1.22 times the sum of their covalent radii plus 0.1 Å, and hollows of different stacking aren't told apart.", "search": "The learned potential PET-MAD began 64 scans, and refined the lowest, which it also tried at 24 other places. Another learned potential climbed from 32 copies of the lowest tops. DFT tried 1 of the lowest paths, and a lower one may exist. Moves between sites and conformers are taken to be faster than the step. One calculator jumped between all these structures, which is the likely cause of any warning on its trajectory's energy.", "known_errors": ["Against 15 barriers of small molecules on Ru, Rh, Ir and NiAl, derived from measurements (three are those of functionals that match molecular beams, one of them RPBE), the mean absolute error was 0.41 eV (46% of the mean size) in rev-vdW-DF2, 0.50 (55%) in r²SCAN+rVV10, 0.35 (39%) in optB88-vdW and 0.16 (18%) in RPBE. On average rev-vdW-DF2 put the 7 from the gas 0.56 eV (77%) too low, the 5 splittings on the surface 0.29 eV (31%) too low and the 3 recombinations 0.28 eV (22%) too high. In rev-vdW-DF2, 29 differences between them of over 0.2 eV (0.87 on average) were 58% off, and 86% had the right sign. So rev-vdW-DF2 missed our pass mark (0.2 eV and 25%, with differences under 50% off and 85% right in sign). RPBE met it. Trends between faces are barely tested. No measured case had a halogen, a precursor or a large ligand, or was on Mo or a silicide.", "In all 26 whole reactions that were checked against tabulated enthalpies (of metal halides, carbonyls and RuO₄), all four methods put the way from the gaseous precursor to the film too far uphill, by a mean 1.6 to 1.9 eV a molecule (47% to 57% of the mean size). Their spread doesn't show this error, and how it's shared among the steps is unknown.", "A random 162 steps were searched again on PET-MAD alone, about three times as hard and from another seed. In rev-vdW-DF2 its top was over 0.1 eV lower (about 14% of a typical barrier) in 24, and that much higher in 11. Only 10 of the lower ones were converged saddles that lead to the products, and those were at most 0.5 eV lower.", "As a test of the program alone, VASP made r²SCAN+rVV10 single points on the same structures for 1099 steps of smaller fragments without spin. Its barriers differed from our DFT code's by a mean 0.004 eV (0.6% of their mean size), and by at most 0.03."], "outcome": "The top is a saddle that was converged on DFT's forces, with a negative curvature along its mode. DFT relaxations from its two sides gave the structures before and after it. Those could stop at 0.05 eV/Å, so either may be a shelf and no true minimum. It's the highest point of a path of several stages, not all of which DFT followed.", "reaction_energy_eV": {"rev-vdW-DF2": 0.87, "r²SCAN+rVV10": 0.9, "optB88-vdW": 0.99, "RPBE": 1.51, "range": "0.64 eV, 60% of their mean size (0.12 eV without RPBE)", "signs": "agree"}, "in_rev-vdW-DF2": {"apart": {"Ru(cymene)*": "Ru to 4 Ru", "O*": "O to 3 Ru", "Ru*": "Ru to 4 Ru", "cyclo[C(CH(CH3)2)CHCHC(CH3)(O)CHCH]*": "C to 1 Ru (×5); O to 2 Ru"}, "along_the_path": {"before": {"eV_against_the_top_on_the_structures_mesh": -0.84, "parting_Ru1–C24_Å": 2.71, "forming_C6–O26_Å": 1.43, "bonded": "Ru to 4 Ru; C to 1 Ru (×4); C to 2 Ru; H to 1 Ru (×2); O to 1 Ru"}, "top": {"eV_against_the_top_on_the_structures_mesh": 0.0, "parting_Ru1–C24_Å": 4.29, "forming_C6–O26_Å": 1.43, "bonded": "Ru to 4 Ru; C to 1 Ru (×5); O to 1 Ru"}, "after": {"eV_against_the_top_on_the_structures_mesh": -0.2, "parting_Ru1–C24_Å": 4.99, "forming_C6–O26_Å": 1.43, "bonded": "Ru to 3 Ru; C to 1 Ru (×4); C to 2 Ru; O to 1 Ru"}}, "at_the_top": {"bonds_to_the_slab_Å": {"Ru1–Ru(s)": [2.31, 2.36, 2.85, 3.03], "C7–Ru(s)": [2.15], "C9–Ru(s)": [2.44], "C11–Ru(s)": [2.17], "C22–Ru(s)": [2.31], "C24–Ru(s)": [2.15], "O26–Ru(s)": [1.93]}, "own_bonds_Å": {"C2–C6": 1.53, "C6–C7": 1.52, "C7–C9": 1.44, "C9–C11": 1.46, "C11–C12": 1.54, "C12–C14": 1.54, "C12–C18": 1.52, "C11–C22": 1.47, "C6–C24": 1.52, "C22–C24": 1.43, "C6–O26": 1.43}, "bader_charge_e": -0.92, "bader_charges_e": {"Ru1": -0.09, "C2": 0.02, "C6": 0.52, "C7": -0.12, "C9": -0.14, "C11": -0.09, "C12": 0.08, "C14": 0.02, "C18": 0.01, "C22": -0.14, "C24": -0.12, "O26": -0.93}, "work_function_eV": {"clean": 5.2, "with_it": 4.33}, "d_band_centre_of_the_bonded_atoms_when_clean_eV": -1.38, "largest_move_of_a_slab_atom_Å": 0.13, "wavenumbers_cm-1": "50i 43 72 85 97 102 140 183 193 201 214 223 224 235 268 315 335 351 380 394 431 478 524 534 554 580 637 689 723 772 808 832 844 871 888 897 903 933 964 992 1019 1026 1076 1084 1092 1112 1151 1197 1226 1260 1286 1306 1327 1330 1340 1344 1357 1366 1393 1422 1426 1433 1444 1447 2754 2840 2913 2923 2933 2944 2958 2996 2999 3004 3012 3016 3018 3031"}}, "notes": ["Whatever has over nine atoms other than H is in a wider cell than the rest. Each energy is taken against its own cell's clean slab."], "run_times": ["a search for a fragment's poses with the learned potential PET-MAD (121 atoms): 1,361 s on 16 vCPUs (Intel Xeon).", "a search for a step's saddles with the learned potential PET-MAD (122 atoms): 7,304 s on 16 vCPUs (Intel Xeon).", "rev-vdW-DF2 search for a saddle and its ends in our DFT code, with the learned potential PET-MAD choosing the steps (122 atoms): 1,434 s on 16 vCPUs (Intel Xeon).", "rev-vdW-DF2 relaxation of a slab in our DFT code (96 atoms): 107 s on 16 vCPUs (Intel Xeon).", "rev-vdW-DF2 single point on a slab in our DFT code, with a search for lower electronic states, 3 runs (96 to 122 atoms): 45 to 1,154 s each on 16 vCPUs (AMD EPYC, Intel Xeon).", "r²SCAN+rVV10 single point on a slab in our DFT code, with a search for lower electronic states, 2 runs (96 to 122 atoms): 422 to 672 s each on 16 vCPUs (Intel Xeon).", "optB88-vdW single point on a slab in our DFT code, with a search for lower electronic states, 2 runs (96 to 122 atoms): 58 to 62 s each on 16 vCPUs (AMD EPYC).", "RPBE single point on a slab in our DFT code, with a search for lower electronic states, 2 runs (96 to 122 atoms): 39 to 150 s each on 16 vCPUs (AMD EPYC, Intel Xeon).", "searches for saddles and their ends with a learned potential, and not DFT (122 atoms): 15 s on one shared H100.", "rev-vdW-DF2 force constants of an adsorbate by finite differences in our DFT code, 5 runs (122 atoms): 818 to 2,648 s each on 16 vCPUs (AMD EPYC, Intel Xeon)."]}